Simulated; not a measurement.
{"formula": "BaRuAuP", "space_group": "P4/nmm", "property": "band gap", "method": {"name": "HSE06, without phonons or spin–orbit coupling, but for the values that name the coupling", "program": "dft", "known_error": "In our tests HSE06 closed several narrow gaps, of up to 0.3 eV, and an optical one of 0.75 eV. A zero can also be false where the real crystal has a lower symmetry."}, "values": {"band_gap_eV": 0.0, "band_gap_with_spin_orbit_eV": 0.0}, "structure": {"origin_choice": 2, "cell": {"a": 4.025, "c": 11.32}, "sites": [["Ba", "2c", 0.25, 0.25, 0.2604], ["Ru", "2a", 0.75, 0.25, 0], ["Au", "2b", 0.75, 0.25, 0.5], ["P", "2c", 0.25, 0.25, 0.8982]], "relaxed_in": "r²SCAN", "starting_structure": "a calculated one from the Alexandria database"}, "ground_state": {"method": "r²SCAN", "program": "dft", "energy_above_hull_meV_per_atom": 83, "band_gap_eV": 0.0, "band_gap_with_spin_orbit_eV": 0.0, "magnetic_order": "none"}, "notes_on_the_results": {"notes": ["When HSE06 is made self-consistent with spin–orbit coupling, there is still no gap."]}, "run_times": {"this_property": ["HSE06 single point with band energies (8 atoms, 147 k-points, bands at 8 k-points): 30 s on 16 vCPUs (AMD EPYC).", "r²SCAN+SOC single point with band energies (8 atoms, 128 k-points, with a search for the band edges over many further k-points): 22 s on 16 vCPUs (AMD EPYC).", "HSE06+SOC single point with band energies (8 atoms, 147 k-points, bands at 5 k-points): 94 s on 32 vCPUs (AMD EPYC).", "Together these used 64 vCPU-minutes."]}}